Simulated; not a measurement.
{"formula": "TlCuPdF5", "space_group": "Imma", "property": "magnetic ordering temperature, exchange couplings and magnons", "method": {"name": "r²SCAN+U (U = 3 eV on Cu) fit to collinear orders' energies, with a classical Monte Carlo", "program": "The DFT code and UppASD 6.0.2", "known_error": "Our tests had too few crystals with such spins to give its error."}, "notes": ["These values belong to the calculated collinear order, which may well not be the real one, and another order would have others.", "The couplings are from the energies of collinear orders, with the relaxed crystal held. 15 runs were made, in cells of up to 32 atoms. The k-meshes have 36 to 72 points.", "The Curie–Weiss temperature is much rougher than an ordering temperature, and can have the wrong sign where couplings compete.", "With the same couplings, quantum spins S would have mean-field and Curie–Weiss temperatures (S + 1)/S times as large as these classical ones.", "With a U the couplings and magnons may still be too strong. Classical spins order too low, which can hide that in the temperature.", "The values leave out spin–orbit coupling.", "The remaining notes are on the crystal's structure and ground state.", "In our tests on five chlorides and bromides, the gap in r²SCAN with a U was up to 1.5 eV too narrow. We have tested no fluoride, whose gap may be several eV too narrow.", "r²SCAN+U can choose the wrong magnetic order, or give one to a crystal that really has none.", "Where Cu is beyond divalent, the gap and the moments can be false: r²SCAN with a U gave both to LaCuO₃, whose films are paramagnetic metals (Wang et al., arXiv:2504.07369, 2025)."], "caution": "Some of these results are doubtful; see the notes after them.", "values": {"neel_temperature_K": null}, "structure": {"cell": {"a": 6.309, "b": 7.235, "c": 10.85}, "sites": [["Tl", "4e", 0, 0.25, 0.5849], ["Cu", "4a", 0, 0, 0], ["Pd", "4c", 0.25, 0.25, 0.25], ["F", "4e", 0, 0.25, 0.9444], ["F", "16j", 0.2467, 0.0579, 0.1207]], "relaxed_in": "r²SCAN+U (U = 3 eV on Cu)", "starting_structure": "a calculated one, made by putting other elements into a structure from the Materials Project or the Crystallography Open Database and relaxing it with the learned potential PET-OMat"}, "ground_state": {"method": "r²SCAN+U", "program": "dft", "energy_above_hull_meV_per_atom": 19, "magnetic_order": "antiferromagnetic"}, "notes_on_the_results": {"notes": ["Without a U, this fit gave KCuF₃ five times its measured temperature, so with spins on Cu none of the figures below is given as a value.", "They are fitted to E = −Σ J e·e over pairs of unit vectors, so a positive J favours parallel spins. There are 7 couplings, out to 7.3 Å, which take in those of longer bonds. Of the couplings, 1 is too small to tell from none, and taken as none. The fit misses the energies by 0.00 meV per spin, where those energies span 20 meV per spin. The spins are Cu 1.0 μB, by the orders' net moments.", "The chief couplings in meV, each with the first atom's number of such neighbours and how their spins lie: Cu–Cu −9.9 (2 at 3.62 Å, opposed), +0.01 (4 at 6.28 Å, opposed), −0.02 (2 at 6.31 Å, parallel), +0.05 (4 at 7.24 Å, parallel), +0.03 (2 at 7.24 Å, parallel), 0.00 (4 at 7.27 Å, opposed).", "All of one atom's couplings add up to: Cu +19.9 meV. In such a sum each counts as positive where it favours this order. In the model, parallel spins lie 20 meV per spin above this order, with the structure held.", "This order isn't quite stable in the model, but cooling it in UppASD finds nothing that is lower by a thousandth of its energy.", "In a classical Monte Carlo (UppASD) it orders at 6.2 K, against 77 K in mean field. Its couplings of over a twentieth of the strongest join the spins only into chains. The Monte Carlo's figure then rests on what little holds the order together, and on the shape of the sample that was simulated, so it isn't given as a value. Whether and where the real crystal orders would also depend on quantum fluctuations and on the anisotropy, which is left out. The Curie–Weiss temperature is −75 K for these classical spins.", "Magnons, by UppASD's linear spin-wave theory without anisotropy: their band is 40 meV wide, and long waves travel at 22 km/s in the fastest direction. The long waves' speed in the slowest direction couldn't be settled."]}, "run_times": {"this_property": ["r²SCAN+U single point, 14 runs (spin-polarised): from 13 s to 66 s (both of those: 32 atoms, 50 k-points) on 16 vCPUs, summing to 7.4 min.", "r²SCAN+U single point (16 atoms, 72 k-points, spin-polarised): 17 s on 4 vCPUs (AMD EPYC).", "UppASD, classical Heisenberg Monte Carlo temperature scan with the model's ground state and spin waves (2 spins and 18 couplings per cell, supercells of some thousands of spins): 33 s on 16 vCPUs (AMD EPYC).", "Together these used 2.1 vCPU-hours."]}}